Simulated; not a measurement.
{"formula": "Ga2TeS2", "space_group": "Cc", "property": "point defect", "of": {"defect": "interstitial H"}, "method": {"name": "HSE06 supercell at one k-point, with the atoms held where r²SCAN+rVV10 left them after a search in PBEsol, and corrected for its size", "program": "VASP 6.6.1, with our DFT code for the band gap and the permittivities, and pydefect 0.10.1 for the correction", "known_error": "Hydrogen's levels were 0.09 eV from measured ones on average in eight semiconductors."}, "notes": ["Charges from +1 to −1 were calculated, in a supercell of 50 atoms whose images lie 10.5 Å apart. There, at one mean-value k-point, away from Γ, VASP relaxed 13 defect structures with PBEsol, and then, with r²SCAN+rVV10, the best at each charge that the defect held. A relaxation stops, often at its first step in the second functional, once it is predicted to gain under 4 meV more in the first or 8 meV in the second, and that gain is counted. One that runs out of steps may have up to 50 meV left. The size correction (after Kumagai and Oba) uses a static permittivity of 9.4 to 14.1 by axis.", "Only its likeliest places were calculated, so a lower one may have been missed. Only the nearest neighbours are listed, so longer bonds may be left out.", "The remaining notes are on the crystal's structure and ground state.", "The gap in r²SCAN+rVV10 is typically 20 to 30% too narrow, by our tests.", "With spin–orbit coupling a gap in r²SCAN+rVV10 is usually too narrow, so it needn't be nearer the real one than the gap without."], "caution": "Some of these results are doubtful; see the notes after them.", "values": {"host_band_gap_eV": 2.53, "stable_charges": [1, -1], "transition_levels": [{"charges": "+1/-1", "above_valence_band_eV": 1.66, "below_conduction_band_eV": 0.87}]}, "structure": {"cell": {"a": 11.956, "b": 6.483, "c": 7.385, "beta": 119.77}, "sites": [["Ga", "4a", 0, 0.0707, 0], ["Ga", "4a", 0.1481, 0.4065, 0.4809], ["Te", "4a", 0.3529, 0.3598, 0.0979], ["S", "4a", 0.0313, 0.4126, 0.1149], ["S", "4a", 0.1877, 0.0886, 0.6061]], "relaxed_in": "r²SCAN+rVV10", "starting_structure": "a calculated one from the Open Quantum Materials Database"}, "ground_state": {"method": "r²SCAN+rVV10", "program": "our DFT code", "energy_above_hull_meV_per_atom": 58, "magnetic_order": "none"}, "notes_on_the_results": {"notes": ["VASP then ran HSE06 on four of the defect's structures and on the perfect cell, with the atoms held. Those are the states that were stable in r²SCAN or might become so, and the hybrid hasn't tested any other charge. The valence-band top is the perfect cell's highest level, moved by r²SCAN's step from its k-point to the true top, and the gap of 2.5 eV is HSE06's by our DFT code. These values leave out spin–orbit coupling, which narrows the ground state's gap by 0.11 eV.", "As the Fermi level rises through the gap, the defect's charge goes from +1 to −1. (+1/−1) lies 1.66 eV above the valence-band top and 0.87 eV below the conduction-band bottom. It takes more than one electron at once (negative U), and there the charge 0 lies 0.65 eV higher.", "Counting from the valence-band top, the study from r²SCAN+rVV10's energies, in the same gap, has (+1/−1) at 1.55 eV.", "At a charge of +1, it has 1 S at 1.40 Å. At a charge of −1, it has 1 Ga at 1.51 Å, and one Ga atom has moved 1.3 Å towards it.", "HSE06 often makes so wide a gap too narrow, by a few tenths of an eV or, in the widest, by over 2 eV, so levels may lie further from one edge or both than is given, and one just inside the true gap may be missed.", "The remaining notes are on the crystal's structure and ground state.", "The crystal lies 58 meV per atom above another structure of this formula, one from the Materials Project in space group I4_1md."]}, "run_times": {"this_property": ["Our DFT code, r²SCAN single point, 2 runs (10 atoms): 8 s (36 k-points) and 23 s (180 k-points) on 4 vCPUs (AMD EPYC).", "Our DFT code, r²SCAN single point with band energies (10 atoms, 36 k-points, bands at 90 k-points): 10 s on 16 vCPUs (AMD EPYC).", "Our DFT code, r²SCAN single point with band energies, 3 runs (10 atoms): from 8 s (36 k-points, bands at 5 k-points) to 23 s (100 k-points, bands at 4 k-points) on 4 vCPUs, summing to 42 s.", "Our DFT code, HSE06 single point with band energies (10 atoms, 36 k-points, bands at 1 k-point): 84 s on 16 vCPUs (Intel Xeon).", "Our DFT code, r²SCAN DFPT Γ-point phonons, permittivity and Born charges with their ground state (10 atoms, 60 k-points, further k-points of its own for the field's response): 44 s on 16 vCPUs (AMD EPYC).", "pydefect, finite-size charge corrections, 19 runs: 2 to 4 s each on 4 vCPUs, summing to 47 s.", "Its runs, timed or not, include those on the perfect crystal, and the semilocal search for the defect's structures."]}}